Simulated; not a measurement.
{"series": "Interstitial Li at the dislocations of Ge", "what_changes": "the dislocation", "about": "These values are gathered from the members' own records, and the series may have further members that aren't given here. A pair of members is compared in the methods that have both. The methods disagree on it if two put it in opposite orders, each by more than any stated margin, and it's otherwise too close to tell if one is within that margin. Signs are counted likewise. A percentage is null where the mean size is within the margin. Agreement between methods doesn't show that they're right.", "quantities": [{"quantity": "the binding energy at the best place found, with the Fermi level at mid-gap unless a note says otherwise, in eV (positive for attraction)", "methods_and_checks": ["Plane-wave PAW DFT, on periodic arrays of dislocations 1 to 4 nm apart. r²SCAN relaxed the structures, and the other methods are single points. This kind of calculation missed its small check against measurements. In Si, r²SCAN binds neutral O 44% and neutral B 90% more strongly than measured, and neutral Au 53% more weakly, though measurements average over sites. A weaker check of sites, mostly against images of nitride alloys, passed with 9 of 10: in eight cases in GaN, AlN and diamond (four from one experiment) r²SCAN puts the solute on the observed side of the core, as its size alone would, and in GaN it picks the dislocation that gathers more Al, but not the one that gathers more Mg. Binding energies in other hosts, and the charge levels, are unchecked."], "members": [{"member": "30° Shockley partial", "note": "Its charge is +1 at the core and +1 in the perfect crystal. Its record lists doubts.", "r²SCAN": 0.37, "HSE06": 0.34, "dielectric-dependent r²SCAN hybrid": 0.37}, {"member": "90° Shockley partial (double period)", "note": "Its charge is +1 at the core and +1 in the perfect crystal. Its record lists doubts.", "r²SCAN": 0.28, "HSE06": 0.25, "dielectric-dependent r²SCAN hybrid": 0.28}, {"member": "90° Shockley partial (single period)", "note": "Its charge is +1 at the core and +1 in the perfect crystal. Its record lists doubts.", "r²SCAN": 0.26, "HSE06": 0.23, "dielectric-dependent r²SCAN hybrid": 0.26}, {"member": "Lomer edge dislocation", "note": "Its charge is +1 at the core and +1 in the perfect crystal. Its Fermi level is 12% of the way up the gap. In r²SCAN the clean cell would itself take up charge at that Fermi level, so the neutral line isn't the true reference there. Its record lists other doubts.", "r²SCAN": 0.35, "HSE06": 0.29, "dielectric-dependent r²SCAN hybrid": 0.34}, {"member": "perfect screw dislocation (glide set)", "note": "Its charge is +1 at the core and +1 in the perfect crystal. Its Fermi level is 48% of the way up the gap. In r²SCAN the clean cell would itself take up charge at that Fermi level, so the neutral line isn't the true reference there. Its record lists other doubts.", "r²SCAN": 0.43, "HSE06": 0.4, "dielectric-dependent r²SCAN hybrid": 0.42}], "agreement": {"margin": 0.03, "all methods": {"on_each_member's_sign": {"agree": 5, "disagree": 0}, "on_each_pair's_order": {"agree": 8, "disagree": 0, "too_close_to_tell": 2}}, "HSE06 against r²SCAN": {"on_each_member's_sign": {"agree": 5, "disagree": 0}, "on_each_pair's_order": {"agree": 8, "disagree": 0, "too_close_to_tell": 2}, "mean_difference": -0.036, "mean_absolute_difference_as_percent_of_the_mean_size": 10.7, "mean_absolute_difference_in_changes_between_members_as_percent_of_their_mean_size": 14.0}, "dielectric-dependent r²SCAN hybrid against r²SCAN": {"on_each_member's_sign": {"agree": 5, "disagree": 0}, "on_each_pair's_order": {"agree": 8, "disagree": 0, "too_close_to_tell": 2}, "mean_difference": -0.004, "mean_absolute_difference_as_percent_of_the_mean_size": 1.2, "mean_absolute_difference_in_changes_between_members_as_percent_of_their_mean_size": 7.0}}}]}